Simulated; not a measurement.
{"formula": "AuTlSb", "space_group": "Pna2_1", "property": "relaxed structure and formation energy", "method": {"name": "r²SCAN+rVV10", "program": "dft"}, "notes": ["A learned potential took the relaxation's first steps, and DFT finished it. No distortion of lower symmetry was looked for, except any that an order of spins or orbitals brings, so the crystal may be unstable against one.", "The values with spin–orbit coupling rest on a further run, with no atom moved. All the others leave it out.", "The hull is built from a list of measured and predicted phases of these elements, in the same method. Most of those were relaxed by a learned potential and then loosely by DFT, which in a few left the potential's cell as it was.", "In our tests the cohesive energies of 22 transition metals missed by 0.4 eV per atom on average, and a compound carries its elements' errors in proportion.", "Without spin–orbit coupling, which lowers free atoms of Tl, Pb, Bi and Po, the cohesive energy is too high.", "The states at the Fermi level are averaged over about 0.1 eV.", "A label such as Au1 counts that element's sites, in the structure's order.", "The formation energy is relative to fcc Au, hcp Tl and rhombohedral Sb.", "Our list of phases has no other structure of this formula, so none was compared."], "values": {"formation_energy_eV_per_atom": -0.095, "energy_above_hull_meV_per_atom": 0, "cohesive_energy_eV_per_atom": 3.08, "band_gap_eV": 0.0, "states_at_fermi_level_per_eV_per_atom": 0.18, "unenhanced_sommerfeld_coefficient_mJ_per_K2_per_mol_of_atoms": 0.42, "density_g_per_cm3": 11.06, "volume_Å3_per_atom": 26.19, "magnetic_order": "none", "formation_energy_with_spin_orbit_eV_per_atom": -0.087, "band_gap_with_spin_orbit_eV": 0.0, "states_at_fermi_level_with_spin_orbit_per_eV_per_atom": 0.18, "dimensions_of_bonding": 3, "is_polar": true, "nearest_neighbours_Å": {"Au–Sb": 2.71, "Au–Tl": 2.89}, "neighbours": {"Au1": "3 Sb (2 at 2.73 and 1 at 2.78 Å) and 3 Tl (1 at 2.91, 1 at 2.98 and 1 at 3.02 Å)", "Au2": "3 Sb (1 at 2.71, 1 at 2.73 and 1 at 2.78 Å) and 3 Tl (1 at 2.89, 1 at 2.91 and 1 at 2.94 Å)", "Tl1": "3 Au (1 at 2.91, 1 at 2.94 and 1 at 2.98 Å), 3 Tl (1 at 3.17 and 2 at 3.56 Å) and 2 Sb at 3.63 and 3.69 Å", "Tl2": "3 Au (1 at 2.89, 1 at 2.91 and 1 at 3.02 Å), 1 Tl at 3.17 Å and 1 Sb at 3.53 Å", "Sb1": "3 Au (2 at 2.73 and 1 at 2.78 Å), 1 Sb at 2.86 Å and 5 Tl at 3.53 to 3.83 Å", "Sb2": "3 Au (1 at 2.71, 1 at 2.73 and 1 at 2.78 Å), 1 Sb at 2.86 Å and 1 Tl at 3.63 Å"}, "lowest_mixture_of_other_formulas": [{"formula": "Au3Tl2Sb2", "space_group": "C2/m", "share_of_atoms": 0.467, "formation_energy_eV_per_atom": -0.074, "structure_is_by_analogy": true}, {"formula": "AuTlSb2", "space_group": "C2/m", "share_of_atoms": 0.4, "formation_energy_eV_per_atom": -0.087, "structure_is_by_analogy": true}, {"formula": "AuTl3", "space_group": "Cmcm", "share_of_atoms": 0.133, "formation_energy_eV_per_atom": -0.025, "structure_is_from": "OQMD"}], "energy_above_that_mixture_meV_per_atom": -22}, "structure": {"cell": {"a": 6.598, "b": 14.489, "c": 6.574}, "sites": [["Au", "4a", 0.0367, 0.1093, 0], ["Au", "4a", 0.0381, 0.3591, 0.4772], ["Tl", "4a", 0.0794, 0.7041, 0.386], ["Tl", "4a", 0.1238, 0.4657, 0.1119], ["Sb", "4a", 0.1045, 0.9281, 0.1192], ["Sb", "4a", 0.1531, 0.1812, 0.3657]], "relaxed_in": "r²SCAN+rVV10", "before_relaxation": {"source": "a calculated one from the Materials Project", "space_group": "Pna2_1", "cell": {"a": 6.652, "b": 14.636, "c": 6.605}, "sites": [["Au", "4a", 0.0368, 0.1085, 0], ["Au", "4a", 0.0385, 0.3578, 0.4756], ["Tl", "4a", 0.0788, 0.7048, 0.3869], ["Tl", "4a", 0.1241, 0.4671, 0.1107], ["Sb", "4a", 0.1051, 0.9275, 0.1182], ["Sb", "4a", 0.1536, 0.1806, 0.3651]]}}, "notes_on_the_results": {"notes": ["No lower state came from starting with parallel spins."], "on_the_method": {"known_error": "On compounds with a large volume per atom in our tests, it missed measured formation enthalpies by 0.06 eV per atom and volumes by 1.7% on average. Its competing phases and elements may have used any of our builds. Put on one zero, their energies agreed within 0.13 meV per atom in nine of ten, but about one magnetic run in fifty ended in another state."}}, "run_times": {"relaxation_and_ground_state": ["The learned potential PET-MAD, first guess at the structure, which DFT may not use (24 atoms): 20 s on 4 vCPUs (AMD EPYC).", "r²SCAN+rVV10 single point, 5 runs (24 atoms): from 16 s (60 k-points, light settings) to 53 s (168 k-points) on 16 vCPUs (AMD EPYC), summing to 2.5 min.", "r²SCAN+rVV10 relaxation (24 atoms, 64 k-points, 6 steps): 41 s on 16 vCPUs (AMD EPYC).", "r²SCAN+rVV10 single point with band energies (24 atoms, 72 k-points, bands at 99 k-points): 80 s on 16 vCPUs (AMD EPYC).", "r²SCAN+rVV10 single point with density of states (24 atoms, 36 k-points, 288-point k-mesh for the density of states): 32 s on 16 vCPUs (AMD EPYC).", "r²SCAN+rVV10+SOC single point with density of states (24 atoms, 36 k-points, 288-point k-mesh for the density of states): 2.6 min on 16 vCPUs (AMD EPYC).", "Together these used 2.0 vCPU-hours."]}}